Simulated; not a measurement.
{"formula": "Cr4RuIr", "space_group": "F-43m", "property": "Bader charges", "method": {"name": "r²SCAN, with Bader's analysis of the density", "program": "our DFT code", "known_error": "In our tests on over 100 crystals, our DFT code's and VASP's mean charges of an element differed by 0.01 e in the median, and by about 0.3 e at most, in perchlorates, where our DFT code's match a calculation with all the electrons."}, "notes": ["A Bader charge is not an oxidation state: in a salt it's usually smaller, and in an alloy it also counts how the atoms share the space.", "Our own script averages the atoms' charges, and gives any maximum of the density on a bond between two like atoms of a non-metal or metalloid to those atoms.", "Electrons between the atoms, as in an electride, count as an atom's unless the density has a maximum there.", "The values leave out spin–orbit coupling.", "The remaining notes are on the crystal's structure and ground state.", "r²SCAN puts the magnetic metals Cr, Fe and Co too low in energy beside many of their compounds, so one that has been made can seem unstable, most of all where that element is among its competing phases."], "values": {"mean_charges_e": {"Cr": 0.43, "Ru": -0.54, "Ir": -1.18}, "mean_basin_volumes_Å3": {"Cr": 9.6, "Ru": 15.8, "Ir": 18.4}}, "structure": {"cell": {"a": 6.622}, "sites": [["Cr", "16e", 0.6253, 0.6253, 0.6253], ["Ru", "4a", 0, 0, 0], ["Ir", "4c", 0.25, 0.25, 0.25]], "relaxed_in": "r²SCAN", "starting_structure": "a calculated one from the Alexandria database"}, "ground_state": {"method": "r²SCAN", "program": "our DFT code", "energy_above_hull_meV_per_atom": 192, "magnetic_order": "none"}, "run_times": {"this_property": ["Our DFT code, r²SCAN single point with Bader charges (6 atoms, 11×11×11 k-mesh): 16 s on 4 vCPUs (AMD EPYC)."]}}